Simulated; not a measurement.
{"formula": "Na2SiO2(OH)2·4H2O", "space_group": "P-1", "property": "orbital make-up of the electronic states", "method": {"name": "r²SCAN+rVV10, with Löwdin's projections of the states", "program": "our DFT code", "known_error": "In our tests on 61 crystals, our DFT code and VASP agreed within 0.05 eV on a centre and 1 point on a share nine times in ten, but another choice of orbitals often changes a share by 10 to 60% of itself, and typically moves a centre by 0.1 eV, or by 0.3 for an early metal's d and 0.7 for a metal's p."}, "notes": ["Our DFT code projects the states on free atoms' orbitals, made orthogonal by Löwdin's method, and our own script averages over energy, so counts and shares are approximate.", "A shell's centre is the mean energy of the middle 80% of its filled states, over all its element's atoms, and its marks are the means around their 10% and 90% points. Its count includes its share of the bonds, so a formally empty shell has one too.", "What a shell has below the lowest energy that is counted, as in the 2s bands of N, O and F, is left out, so its count can be short.", "Energies are from the valence-band top, and states are counted down to −12 eV. A shell may have gaps between its marks, so its centre is a mean and needn't be a level. Weight in a distant band can pull a mark far out, and the centre too.", "The shares of the highest filled and the lowest empty state are means over any states that are degenerate with them. Those within 0.3 eV can differ, since a flatter band nearby can outweigh that state.", "The remaining notes are on the crystal's structure and ground state.", "The gap in r²SCAN+rVV10 is typically 20 to 30% too narrow, by our tests."], "caution": "Some of these results are doubtful; see the notes after them.", "values": {"filled_shells": {"H 1s": {"electrons_per_atom": 0.4, "centre_eV": -6.28, "lower_mark_eV": -7.3, "upper_mark_eV": -3.6}, "Si 3p": {"electrons_per_atom": 0.9, "centre_eV": -3.65, "lower_mark_eV": -6.9, "upper_mark_eV": -1.4}, "O 2p": {"electrons_per_atom": 5.1, "centre_eV": -2.71, "lower_mark_eV": -6.8, "upper_mark_eV": -0.5}}, "shares_within_0.3_eV_of_the_valence_band_top_percent": {"O 2p": 98, "H 1s": 1, "the rest": 1}, "shares_within_0.3_eV_of_the_conduction_band_bottom_percent": {"H 1s": 21, "O 2p": 2, "the rest": 76}, "shares_of_the_highest_filled_state_percent": {"O 2p": 98, "H 1s": 1, "the rest": 1}, "shares_of_the_lowest_empty_state_percent": {"H 1s": 20, "the rest": 79}}, "structure": {"cell": {"a": 6.593, "b": 7.843, "c": 8.425, "alpha": 108.71, "beta": 98.05, "gamma": 105.1}, "sites": [["Na", "2i", 0.129, 0.3133, 0.1612], ["Na", "2i", 0.3168, 0.5429, 0.6502], ["H", "2i", 0.0062, 0.8437, 0.2143], ["H", "2i", 0.0703, 0.7697, 0.5797], ["H", "2i", 0.1395, 0.1671, 0.4131], ["H", "2i", 0.1533, 0.469, 0.8915], ["H", "2i", 0.2488, 0.1908, 0.8454], ["H", "2i", 0.2821, 0.9181, 0.4399], ["H", "2i", 0.2912, 0.6869, 0.9879], ["H", "2i", 0.3846, 0.6795, 0.4051], ["H", "2i", 0.422, 0.139, 0.0422], ["H", "2i", 0.4586, 0.68, 0.2385], ["Si", "2i", 0.4699, 0.0359, 0.2667], ["O", "2i", 0.0868, 0.2745, 0.4215], ["O", "2i", 0.1286, 0.2398, 0.8729], ["O", "2i", 0.1722, 0.5959, 0.8868], ["O", "2i", 0.2598, 0.9761, 0.3511], ["O", "2i", 0.3254, 0.8167, 0.5766], ["O", "2i", 0.3847, 0.1541, 0.1551], ["O", "2i", 0.4198, 0.5964, 0.3032], ["O", "2i", 0.4876, 0.1483, 0.857]], "relaxed_in": "r²SCAN+rVV10", "starting_structure": "a calculated one from the Materials Project"}, "ground_state": {"method": "r²SCAN+rVV10", "program": "our DFT code", "energy_above_hull_meV_per_atom": 3, "magnetic_order": "none"}, "notes_on_the_results": {"notes": ["The rest of the states lies in shells that aren't named, such as most elements' outer s, or in no orbital, as between the atoms. At the conduction-band bottom it is so large that the named shells are a poor description. Most metals' empty p shells aren't projected on, so their neighbours' counts and shares take in part of that weight."]}, "run_times": {"this_property": ["Our DFT code, r²SCAN+rVV10 single point with density of states (42 atoms, 4×4×4 k-mesh, 504-point k-mesh for the density of states): 68 s on 16 vCPUs (AMD EPYC)."]}}